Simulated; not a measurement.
{"formula": "Ti3Nb2Pd", "space_group": "P4/mmm", "property": "orbital make-up of the electronic states", "method": {"name": "r²SCAN, with Löwdin's projections of the states", "program": "our DFT code", "known_error": "In our tests on 61 crystals, our DFT code and VASP agreed within 0.05 eV on a centre and 1 point on a share nine times in ten, but another choice of orbitals often changes a share by 10 to 60% of itself, and typically moves a centre by 0.1 eV, or by 0.3 for an early metal's d and 0.7 for a metal's p."}, "notes": ["Our DFT code projects the states on free atoms' orbitals, made orthogonal by Löwdin's method, and our own script averages over energy, so counts and shares are approximate.", "A shell's centre is the mean energy of the middle 80% of its filled states, over all its element's atoms, and its marks are the means around their 10% and 90% points. Its count includes its share of the bonds, so a formally empty shell has one too.", "Energies are from the Fermi level, and states are counted down to −12 eV, or −17 for Ti 3d and Nb 4d. A shell may have gaps between its marks, so its centre is a mean and needn't be a level. Weight in a distant band can pull a mark far out, and the centre too.", "Densities of states are of both spins, and are converged to about 5%, except beside narrow peaks and in dips. Those at the Fermi level are averaged over about 0.1 eV, so beside a steep edge they take in its tail.", "The rest of the states lies in shells that aren't named, such as most elements' outer s, or in no orbital, as between the atoms. Most metals' empty p shells aren't projected on, so their neighbours' counts and shares take in part of that weight."], "caution": "The crystal's structure or ground state is in some doubt; see the notes after the results.", "values": {"filled_shells": {"Ti 3d": {"electrons_per_atom": 2.8, "centre_eV": -1.43, "lower_mark_eV": -3.7, "upper_mark_eV": -0.2}, "Nb 4d": {"electrons_per_atom": 4.5, "centre_eV": -1.62, "lower_mark_eV": -3.2, "upper_mark_eV": -0.4}, "Pd 4d": {"electrons_per_atom": 9.2, "centre_eV": -3.91, "lower_mark_eV": -4.7, "upper_mark_eV": -2.4}}, "states_at_the_fermi_level_per_eV_per_atom": 1.03, "mean_states_per_eV_per_atom_in_ranges_from_the_fermi_level": {"−1.5 to 0 eV": 1.21, "−0.3 to 0 eV": 1.13, "0 to 0.3 eV": 1.12, "0 to 1.5 eV": 1.05}, "shares_at_the_fermi_level_percent": {"Ti 3d": 48, "Nb 4d": 35, "Pd 4d": 3, "the rest": 14}, "states_at_the_fermi_level_per_eV_per_atom_of_its_element": {"Ti 3d": 1.0, "Nb 4d": 1.09, "Pd 4d": 0.16}}, "structure": {"cell": {"a": 3.211, "c": 9.795}, "sites": [["Ti", "1a", 0, 0, 0], ["Ti", "2g", 0, 0, 0.3384], ["Nb", "2h", 0.5, 0.5, 0.1707], ["Pd", "1d", 0.5, 0.5, 0.5]], "relaxed_in": "r²SCAN", "starting_structure": "a calculated one from the Alexandria database"}, "ground_state": {"method": "r²SCAN", "program": "our DFT code", "energy_above_hull_meV_per_atom": 50, "magnetic_order": "antiferromagnetic"}, "notes_on_the_results": {"notes": ["Within 1.5 eV of the Fermi level the density of states, per eV and atom and averaged over about 0.1 eV, is highest (1.50) at +0.80 eV. It stays above half of that from −2.08 to +1.33 eV, which reaches beyond those 1.5 eV. Within 1.5 eV of the Fermi level it is lowest (0.59) at +1.45 eV.", "The remaining notes are on the crystal's structure and ground state.", "DFT often gives a metal weak moments that the real one lacks, so this one's may not be real."]}, "run_times": {"this_property": ["Our DFT code, r²SCAN single point with density of states, 2 runs (12 atoms, 8×8×8 k-mesh, 15×15×15 k-mesh for the density of states, spin-polarised): 45 to 57 s each on 16 vCPUs (AMD EPYC)."]}}